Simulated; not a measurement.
{"reaction": "[HfF₆]²⁻ + F⁻ ⇌ [HfF₇]³⁻", "what": "Binding of F⁻, to give Hf(IV) with 7 × fluoride, at a net charge of −3", "ligand": {"name": "fluoride", "as_a_neutral_molecule": "HF", "SMILES_without_its_movable_protons,_and_with_its_donors_numbered": "[F-:1]"}, "about": "An equilibrium in water at 25 °C and infinite dilution, of the sort that decides what wet etches, cleans and polishes dissolve and keep in solution. A complex here has one central atom, and is given in its lowest form found, with whatever number of bound waters that has. Ions and ligands are crossed to fill series, so many of these species would really precipitate, polymerise or react further, or form too slowly to be seen, and none of that is considered.", "series": ["Binding of F⁻, to give M(IV) with 7 × fluoride, at a net charge of −3", "Binding of L, with a charge of −1, to give Hf(IV) with 7 × L, at a net charge of −3", "Binding of F⁻, to give Hf(IV) with n × fluoride, at a net charge of +4 − n"], "method": {"solvent": "There are two models of the water, both inside a continuum. The fuller one gives each solute 12 explicit outer waters, beyond any that are bound to its centre. The other has no outer waters. The continuum has no hydrogen bonds, and hydrates small or highly charged ions too weakly, so without outer waters a reaction that neutralises charge is often too favourable by many powers of ten.", "structures": "The learned potential OrbMol-v2, with a cheap continuum and corrections from DFT, searched the number of bound waters, the donors, the protons' places, the shape and the conformation. The lowest forms were then relaxed in B3LYP-D4 by PySCF, in C-PCM water with SMD's radii, with def2-SVP on H to F, def2-TZVP on heavier atoms (less the main groups' f functions), and diffuse functions on N, chalcogens and halogens. They were ranked by their free energy in ωB97M-V, the main method, less 8 kJ/mol for each bound water, which is our estimate of its gain from outer waters. The lowest was given outer waters, as were any close second and any likely form with one or two more bound waters, which may last only among outer ones. The lowest of those was then taken, by that method and the potential's vibrations, or by DFT's own where those were in doubt. It's used in every method. The model with no outer waters uses the form from which that cluster was begun, which needn't be its own lowest. Except under its clusters, a species is described below as it is with no outer waters.", "outer_waters": "The learned potential searched about 250 arrangements of the outer waters on that form, and B3LYP-D4 relaxed the whole of the likeliest cluster in which the solute keeps its protons and ligands. Its vibrations are from one-sided differences of DFT's forces, less the potential's estimate of their anharmonic error. A solute X has the chemical potential of X(H₂O)₁₂, less that of (H₂O)₁₂ at a twelfth of the liquid's concentration. One minimum so stands for the liquid's many arrangements. Bound waters may come off as it relaxes, which leaves more than 12 outer ones, and those further ones are subtracted at water's own chemical potential. The solute's conformation isn't searched again among the waters, so it may keep an inner hydrogen bond that they would really open. A free ligand, or an ion with only water's ligands, usually has the mean of two or three independent searches. Any CCSD(T) value with outer waters is ωB97M-V's, plus what CCSD(T) changes in the reaction without them, in which each proton is for this counted as H₃O⁺ less H₂O. There is none if a species has another form among the waters.", "free_energies": "All methods share the terms for nuclear motion: a rigid rotor with B3LYP-D4's unscaled harmonic vibrations, from differences of its forces, with Grimme's free-rotor entropy for modes under about 100 cm⁻¹. Small imaginary wavenumbers, which waters' nearly free turns often give, count as real. The terms include the spin's multiplicity and the symmetry number, which for a complex and its clusters is that of its donors on the nearest ideal polyhedron, halved if it's chiral and its ligand isn't. A linear complex has the whole molecule's, if that is larger. Other forms, conformers and orbital degeneracy aren't counted. Solutes are at 1 mol/L, and water is the pure liquid.", "stand_ins": "So it searched again, with a closed-shell element standing in for the centre, for the forms and outer waters of [HfF₆]²⁻, and for the forms and outer waters of [HfF₇]³⁻. DFT relaxed both results with the real element, and the second was taken if it was clearly lower or a new form.", "energies": "Final energies are single points by PySCF, in the def2-TZVPD basis with density fitting, in SMD's continuum of water at 25 °C, with SMD18's radii for Br and I and at least 2 Å for each metal. Elements past Kr have def2's scalar-relativistic core potentials, and there is no other relativity, no spin–orbit coupling and no counterpoise correction. The second continuum is C-PCM, with 1.2 times the van der Waals radii (1.32 Å for H, and at least 2.4 Å for metals) and no surface tensions. The values in a vacuum are on the same structures. There most ions with two or more negative charges don't bind their last electrons, which only the basis holds in.", "water": "With outer waters, a water molecule's chemical potential is the step from (H₂O)₁₂ to (H₂O)₁₃, by the means of about 16 searches of each. Without them, it's that of one molecule in the continuum, at 55.34 mol/L.", "properties": "Charges, spins and Wiberg's bond orders are of ωB97M-V's orbitals in SMD, in intrinsic atomic orbitals that are built on the free atoms' Hartree–Fock orbitals. The frontier levels are that calculation's too, where the lowest empty one is often a diffuse state, and the dipole is about the centre of mass.", "tests": "Of 464 species that were searched again with twice the starts, 13 came out over 14 kJ/mol lower with outer waters, which is 2.5 powers of ten in a constant, and 13 as much higher. The largest fall was 25 kJ/mol. Of 925 searches of outer waters on ions that had several, 1 ended over 25 kJ/mol above their middle one, or the lower of two. Such a stray is left out, but wouldn't be noticed in a complex with a ligand, which nearly always has only one. In 189 reactions with no outer waters, ωB97M-V/def2-QZVPPD was 2.9 kJ/mol from the main method on average (4.2% of their free energies' mean size). In 189 reactions with no outer waters, ωB97M-V by Psi4 was 0.9 kJ/mol from the main method on average (1.3% of their free energies' mean size).", "runs": "The runs below include those on rival forms, whose warnings needn't apply to the forms that are used."}, "results": [{"model": "with 12 outer waters", "equation": "[HfF₆]²⁻ + F⁻ ⇌ [HfF₇]³⁻", "known_error": "Against 553 binding constants that were measured, or follow from measured constants, ωB97M-V's values with 12 outer waters were 2.5 powers of ten off on average (50% of their mean size), with a mean error of +1.8. The other methods' average misses were: PBE0-D3(BJ) 3.3, r²SCAN-D4 2.9, CCSD(T) 2.5 (on 131). Between like-charged cases that differ only in the ion or the ligand, the 2741 changes were off by 67% of their measured mean size, and 92% of the 1754 of a power of ten or more had the right sign. Within one oxidation state, the 2708 changes were off by 67% of their measured mean size, and 92% of the 1736 of a power of ten or more had the right sign. The check of ωB97M-V, whose marks were 2 powers of ten, 50% and 85%, was missed. For the 270 with a ligand that we class, like this one, as binding by one donor, the mean error was +0.3, with a standard deviation of 1.9. For the 44 with this ligand, the mean error was +0.1, with a standard deviation of 1.5. Too few have this case's charges or this ion to give an error for those.", "scatter": "Independent searches of one solute's outer waters scatter by about 6 kJ/mol, which here is a standard deviation of about 1.5 in the value.", "log₁₀ K of binding": {"ωB97M-V": -2.8, "PBE0-D3(BJ)": -5.4, "r²SCAN-D4": -3.5}, "agreement": "The 3 methods agree in sign, and span 2.6, or 93% of ωB97M-V's value. They share the structures and the model of the water, whose errors aren't in that spread."}, {"model": "with no outer waters", "equation": "[HfF₆]²⁻ + F⁻ ⇌ [HfF₇]³⁻", "known_error": "Against 553 binding constants that were measured, or follow from measured constants, ωB97M-V's values with no outer waters were 9.3 powers of ten off on average (185% of their mean size), with a mean error of +9.3. The other methods' average misses were: PBE0-D3(BJ) 10.0, r²SCAN-D4 10.1, LC-ωPBE-D3(BJ) 10.4, CCSD(T) 9.1 (on 188). Between like-charged cases that differ only in the ion or the ligand, the 2741 changes were off by 121% of their measured mean size, and 93% of the 1754 of a power of ten or more had the right sign. Within one oxidation state, the 2708 changes were off by 120% of their measured mean size, and 93% of the 1736 of a power of ten or more had the right sign. The check of ωB97M-V, whose marks were 2 powers of ten, 50% and 85%, was missed. For the 270 with a ligand that we class, like this one, as binding by one donor, the mean error was +6.9, with a standard deviation of 5.1. For the 44 with this ligand, the mean error was +14.4, with a standard deviation of 3.7. Too few have this case's charges or this ion to give an error for those.", "log₁₀ K of binding": {"ωB97M-V": -2.5, "PBE0-D3(BJ)": -4.2, "r²SCAN-D4": -1.8, "LC-ωPBE-D3(BJ)": -4.7}, "agreement": "The 4 methods agree in sign, and span 2.9, or 116% of ωB97M-V's value. They share the structures and the model of the water, whose errors aren't in that spread.", "in_another_continuum": {"ωB97M-V in C-PCM": -4.2}}], "free_energy's_parts_kJ_per_mol": {"ωB97M-V energy in a vacuum": 644.0, "ωB97M-V SMD solvation": -653.2, "B3LYP-D4 nuclear motion, with spin and symmetry": 23.7, "total with no outer waters": 14.5, "ωB97M-V change to the model with outer waters": 1.3, "total with 12 outer waters": 15.8}, "species": [{"species": "[HfF₆]²⁻", "spin": "singlet", "coordination_number": 6, "shape": "octahedral", "bonds_to_the_centre": [{"donor": "F", "B3LYP-D4_lengths_Å": [2.032, 2.032, 2.032, 2.032, 2.033, 2.033], "ωB97M-V_bond_orders": [0.59, 0.59, 0.59, 0.59, 0.59, 0.58]}], "ωB97M-V_charges_e": {"Hf": 1.85, "F, on average": -0.64}, "ωB97M-V_levels_eV": {"highest filled": -11.997, "lowest empty": 1.024}, "ωB97M-V_dipole_D": 0.01, "ωB97M-V_SMD_solvation_energy_kJ_per_mol": -810.1, "B3LYP-D4_zero_point_energy_kJ_per_mol": 25.3, "B3LYP-D4_symmetric_stretch_of_the_bonds_to_the_centre_cm⁻¹": 547, "symmetry_number": 24, "searched": {"relaxations by the learned potential": 704, "constitutions ranked by DFT": 14, "forms that DFT began to relax": 2}, "its_clusters_with_outer_waters": [{"hydrogen_bonds_given_to_the_outer_waters": 0, "hydrogen_bonds_taken_from_them": 8, "ωB97M-V_charge_on_them_e": -0.37, "B3LYP-D4_bonds_to_the_centre_Å": {"F": [2.0, 2.023, 2.024, 2.046, 2.05, 2.056]}, "ωB97M-V_chemical_potential_less_that_with_no_outer_waters_kJ_per_mol": -19.4}]}, {"species": "F⁻", "spin": "singlet", "ωB97M-V_most_negative_donor's_charge_e": -1.0, "ωB97M-V_levels_eV": {"highest filled": -10.196, "lowest empty": 3.901}, "ωB97M-V_dipole_D": 0.0, "ωB97M-V_SMD_solvation_energy_kJ_per_mol": -358.7, "B3LYP-D4_zero_point_energy_kJ_per_mol": 0.0, "symmetry_number": 1, "its_clusters_with_outer_waters": [{"hydrogen_bonds_given_to_the_outer_waters": 0, "hydrogen_bonds_taken_from_them": 5, "ωB97M-V_charge_on_them_e": -0.36, "ωB97M-V_chemical_potential_less_that_with_no_outer_waters_kJ_per_mol": -73.5}, {"hydrogen_bonds_given_to_the_outer_waters": 0, "hydrogen_bonds_taken_from_them": 4, "ωB97M-V_charge_on_them_e": -0.35, "ωB97M-V_chemical_potential_less_that_with_no_outer_waters_kJ_per_mol": -68.4}, {"hydrogen_bonds_given_to_the_outer_waters": 0, "hydrogen_bonds_taken_from_them": 4, "ωB97M-V_charge_on_them_e": -0.33, "ωB97M-V_chemical_potential_less_that_with_no_outer_waters_kJ_per_mol": -70.5}]}, {"species": "[HfF₇]³⁻", "spin": "singlet", "coordination_number": 7, "shape": "capped trigonal prismatic", "bonds_to_the_centre": [{"donor": "F", "B3LYP-D4_lengths_Å": [2.085, 2.088, 2.089, 2.092, 2.103, 2.107, 2.115], "ωB97M-V_bond_orders": [0.52, 0.52, 0.51, 0.51, 0.5, 0.49, 0.48]}], "ωB97M-V_charges_e": {"Hf": 1.84, "F, on average": -0.69}, "ωB97M-V_levels_eV": {"highest filled": -10.634, "lowest empty": 1.189}, "ωB97M-V_dipole_D": 1.01, "ωB97M-V_SMD_solvation_energy_kJ_per_mol": -1821.9, "B3LYP-D4_zero_point_energy_kJ_per_mol": 29.6, "B3LYP-D4_symmetric_stretch_of_the_bonds_to_the_centre_cm⁻¹": 497, "symmetry_number": 2, "searched": {"relaxations by the learned potential": 880, "constitutions ranked by DFT": 11, "forms that DFT began to relax": 12}, "B3LYP-D4_harmonic_wavenumbers_cm⁻¹": "14 30 188 198 219 229 232 238 249 296 301 339 354 383 385 393 396 497", "B3LYP-D4_atoms_Å": "Hf 0.000 0.000 0.000; F -1.888 -0.806 -0.453; F 0.727 0.068 1.956; F -0.364 0.674 -1.947; F -1.320 1.416 0.787; F 1.225 1.723 -0.060; F 1.705 -0.755 -0.933; F 0.052 -2.017 0.606", "its_clusters_with_outer_waters": [{"hydrogen_bonds_given_to_the_outer_waters": 0, "hydrogen_bonds_taken_from_them": 12, "ωB97M-V_charge_on_them_e": -0.68, "B3LYP-D4_bonds_to_the_centre_Å": {"F": [2.048, 2.069, 2.092, 2.095, 2.112, 2.113, 2.119]}, "ωB97M-V_chemical_potential_less_that_with_no_outer_waters_kJ_per_mol": -88.9}], "the_first_cluster's_B3LYP-D4_atoms_Å": "Hf 0.000 0.000 0.000; F -2.107 0.096 -0.130; F 1.155 -0.648 1.590; F -0.381 0.455 -2.006; F -0.665 1.199 1.606; F 1.177 1.723 -0.184; F 1.688 -0.806 -0.997; F -0.544 -1.974 -0.037; O 2.605 0.732 3.332; H 2.111 0.146 2.708; H 1.907 1.359 3.638; O 0.381 2.300 3.805; H -0.022 1.913 2.992; H 0.494 3.241 3.600; O -0.490 -1.589 -3.823; H -0.492 -0.812 -3.225; H 0.001 -2.260 -3.305; O -1.742 3.670 1.091; H -1.395 2.789 1.350; H -1.112 3.956 0.390; O -3.435 0.009 2.226; H -2.938 0.037 1.378; H -2.860 0.489 2.840; O 4.250 -0.216 -0.358; H 4.131 0.609 0.160; H 3.331 -0.462 -0.603; O 3.537 2.128 1.090; H 2.683 2.079 0.607; H 3.326 1.702 1.952; O 0.084 4.075 -1.000; H 0.571 3.273 -0.708; H -0.515 3.724 -1.700; O -1.638 2.740 -2.765; H -1.161 1.898 -2.596; H -2.389 2.693 -2.129; O -3.483 2.370 -0.686; H -3.007 2.943 -0.041; H -3.072 1.492 -0.527; O 0.977 -3.212 -1.967; H 0.261 -3.160 -1.304; H 1.469 -2.392 -1.740; O 3.849 -0.607 5.378; H 3.407 -0.128 4.634; H 4.796 -0.536 5.185"}], "run_times": ["a search by a learned potential (OrbMol-v2, with a cheap continuum), with single points by B3LYP-D4 in C-PCM water in PySCF, 2 runs (3 to 10 atoms): 18 to 74 s each on 8 vCPUs (AMD EPYC).", "relaxation of the likeliest forms by B3LYP-D4 in C-PCM water, in PySCF, 5 runs (3 to 8 atoms): 17 to 304 s each on 4 vCPUs (AMD EPYC).", "a search by a learned potential (OrbMol-v2, with a cheap continuum), with single points and forces by B3LYP-D4 in C-PCM water in PySCF (13 atoms): 136 s on 8 vCPUs (AMD EPYC).", "a search by a learned potential (OrbMol-v2, with a cheap continuum and a closed-shell stand-in for the centre), with single points and forces by B3LYP-D4 in C-PCM water in PySCF, 2 runs (10 to 13 atoms): 71 to 123 s each on 8 vCPUs (AMD EPYC).", "vibrations by B3LYP-D4 in C-PCM water, in PySCF, 3 runs (3 to 8 atoms): 5 to 177 s each on 4 vCPUs (AMD EPYC).", "def2-TZVPD single points in PySCF, in four functionals in SMD water, and in ωB97M-V also in C-PCM and a vacuum, 5 runs (1 to 8 atoms): 8 to 196 s each on 4 vCPUs (AMD EPYC).", "a search for forms with more bound waters by a learned potential (OrbMol-v2, with a cheap continuum), with single points by B3LYP-D4 in C-PCM water in PySCF, 2 runs (11 to 13 atoms): 21 to 45 s each on 8 vCPUs (Intel Xeon).", "a search of outer waters by a learned potential (OrbMol-v2, with a cheap continuum), 5 runs (37 to 44 atoms): 409 to 768 s each on 32 vCPUs (AMD EPYC).", "relaxation with outer waters by B3LYP-D4 in C-PCM water, in PySCF, 7 runs (37 to 44 atoms): 219 to 1,281 s each on 16 vCPUs (AMD EPYC, Intel Xeon).", "a search of outer waters by a learned potential (OrbMol-v2, with a cheap continuum), with a closed-shell stand-in for the centre, 2 runs (43 to 44 atoms): 856 to 948 s each on 32 vCPUs (AMD EPYC).", "vibrations with outer waters by B3LYP-D4 in C-PCM water, in PySCF, 6 runs (37 to 44 atoms): 590 to 1,953 s each on 32 vCPUs (AMD EPYC, Intel Xeon).", "def2-TZVPD single points in PySCF, in three functionals in SMD water, 2 runs (43 to 44 atoms): 735 to 737 s each on 16 vCPUs (AMD EPYC).", "single point by B3LYP-D4 in C-PCM water, in PySCF (1 atoms): 10 s on 4 vCPUs (AMD EPYC).", "def2-TZVPD single points in PySCF, in three functionals in SMD water, 3 runs (37 atoms): 510 to 528 s each on 8 vCPUs (AMD EPYC).", "a search by a learned potential (OrbMol-v2, with a cheap continuum), with single points by B3LYP-D4 in C-PCM water in PySCF (11 atoms): 47 s on 16 vCPUs (AMD EPYC).", "a search by a learned potential (OrbMol-v2, with a cheap continuum), with single points and forces by B3LYP-D4 in C-PCM water in PySCF (11 atoms): 84 s on 16 vCPUs (AMD EPYC).", "relaxation of the likeliest forms by B3LYP-D4 in C-PCM water, in PySCF (11 atoms): 251 s on 8 vCPUs (AMD EPYC).", "a search by a learned potential (OrbMol-v2, with a cheap continuum and a closed-shell stand-in for the centre), with single points and forces by B3LYP-D4 in C-PCM water in PySCF, 2 runs (11 atoms): 55 to 74 s each on 16 vCPUs (AMD EPYC, Intel Xeon)."]}